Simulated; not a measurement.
{"formula": "Ge2Sb2Te5", "space_group": "P-3m1", "property": "Seebeck coefficient against doping and temperature", "of": {"carriers": "holes"}, "method": {"name": "Boltzmann equation at a constant relaxation time, on HSE06's bands with spin–orbit coupling, as our own script fitted them to its levels and r²SCAN's", "program": "The DFT code and BoltzTraP2 26.3.1", "known_error": "In our tests on five undoped semimetals at 300 K, it had the wrong sign in two, and missed the measured coefficients by 8 to 79 μV/K, while it gave another, Fe₂VAl, a false gap of about 1 eV. In our tests on 16 doped crystals with gaps under 1 eV in r²SCAN, it missed 66 measured coefficients by 20 μV/K in the median, and nine in ten by under 70."}, "notes": ["BoltzTraP2 interpolated the bands from 433 k-points that symmetry leaves distinct, and misses further points near the edges by about 4 meV.", "Each mass is that of one parabolic band with as many holes and the same conductivity or Seebeck coefficient. Those are of the holes alone, and count the undoped crystal's own among them.", "The values without an axis are for grains of all orientations side by side.", "While one sign of carrier conducts, the coefficient depends on how the relaxation time changes with energy, and not on its length. The second set of values has scattering in proportion to the density of states, which in doped crystals missed measurements by more, nearly always falling short, and sometimes had the wrong sign.", "Doping only moves the Fermi level in the static crystal's bands, which is crude at 10²¹ per cm³. Phonon drag and polarons are left out, and whether the crystal can be so doped or so heated isn't calculated."], "caution": "Some of these results are doubtful; see the notes after them.", "structure": {"cell": {"a": 4.212, "c": 17.708}, "sites": [["Ge", "2c", 0, 0, 0.3343], ["Sb", "2d", "1/3", "2/3", 0.1138], ["Te", "1a", 0, 0, 0], ["Te", "2d", "1/3", "2/3", 0.4136], ["Te", "2d", "1/3", "2/3", 0.7877]], "relaxed_in": "r²SCAN+rVV10", "starting_structure": "a calculated one from the Materials Project"}, "values": {"net_doping_per_cm3": [1e+18, 1e+19, 1e+20, 1e+21], "seebeck_coefficient_microvolt_per_K": {"300 K": [119, 197, 84, 8], "600 K": [26, 53, 111, 16], "900 K": [-2, 6, 62, 33]}, "seebeck_coefficient_with_scattering_by_density_of_states_microvolt_per_K": {"300 K": [146, 111, 18, -3], "600 K": [81, 84, 63, -8], "900 K": [64, 66, 67, -7]}, "seebeck_coefficient_by_axis_microvolt_per_K": {"a": {"300 K": [117, 195, 83, 7], "600 K": [28, 55, 110, 12], "900 K": [-1, 7, 61, 26]}, "c": {"300 K": [134, 207, 87, 13], "600 K": [13, 44, 116, 33], "900 K": [-11, -2, 64, 62]}}, "conductivity_over_relaxation_time_1e18_per_ohm_m_s": {"300 K": [1.1, 2.7, 15, 35], "600 K": [6.1, 6.3, 13, 35], "900 K": [12, 12, 14, 35]}, "conductivity_over_relaxation_time_by_axis_1e18_per_ohm_m_s": {"a": {"300 K": [1.5, 3.5, 20, 43], "600 K": [7.8, 8.2, 16, 43], "900 K": [15, 16, 18, 43]}, "c": {"300 K": [0.42, 1.0, 6.4, 19], "600 K": [2.6, 2.7, 5.4, 19], "900 K": [5.5, 5.5, 6.4, 20]}}, "undoped_seebeck_coefficient_microvolt_per_K": {"300 K": 77, "600 K": 23, "900 K": -3}, "undoped_seebeck_coefficient_with_scattering_by_density_of_states_microvolt_per_K": {"300 K": 139, "600 K": 81, "900 K": 64}, "undoped_seebeck_coefficient_by_axis_microvolt_per_K": {"a": {"300 K": 75, "600 K": 25, "900 K": -2}, "c": {"300 K": 91, "600 K": 10, "900 K": -12}}, "undoped_conductivity_over_relaxation_time_1e18_per_ohm_m_s": {"300 K": 1.0, "600 K": 6.1, "900 K": 12}, "undoped_conductivity_over_relaxation_time_by_axis_1e18_per_ohm_m_s": {"a": {"300 K": 1.4, "600 K": 7.8, "900 K": 15}, "c": {"300 K": 0.38, "600 K": 2.6, "900 K": 5.5}}, "undoped_carriers_of_each_sign_per_cm3": {"300 K": 2.6e+18, "600 K": 2.6e+19, "900 K": 7.4e+19}, "fermi_level_below_the_valence_band_top_eV": {"300 K": [-0.02, 0.01, 0.1, 0.44], "600 K": [-0.01, 0.0, 0.08, 0.43], "900 K": [0.0, 0.01, 0.06, 0.42]}, "conductivity_mass_in_electron_masses": {"300 K": [0.11, 0.11, 0.18, 0.81], "600 K": [0.2, 0.2, 0.24, 0.81], "900 K": [0.29, 0.29, 0.32, 0.8]}, "seebeck_mass_in_electron_masses": {"300 K": [0.51, 0.54, 0.63, 0.27], "600 K": [0.58, 0.58, 0.56, 0.26], "900 K": [0.53, 0.53, 0.51, 0.37]}, "highest_power_factor_over_relaxation_time_1e10_W_per_m_K2_s": {"300 K": 14, "600 K": 16, "900 K": 10}, "doping_at_that_power_factor_per_cm3": {"300 K": 4e+19, "600 K": 1e+20, "900 K": 2e+20}, "seebeck_coefficient_at_that_power_factor_microvolt_per_K": {"300 K": 138, "600 K": 109, "900 K": 72}, "gap_of_these_bands_eV": 0.09}, "ground_state": {"method": "r²SCAN+rVV10", "program": "dft", "energy_above_hull_meV_per_atom": 29, "magnetic_order": "none"}, "notes_on_the_results": {"notes": ["The bands are r²SCAN's, corrected by a fit to HSE06's own levels at 46 k-points. Near the edges the fit misses a point that is left out of it by about 10 meV, on average.", "The bands have a gap of 0.09 eV, against a gap of 0.05 eV in r²SCAN with spin–orbit coupling. A narrow gap or an overlap can change much with the method, and these results with it. HSE06 was made self-consistent on a thin k-mesh, which can widen a narrow gap by about 0.05 eV.", "Within 0.3 eV of their top, the valence bands have maxima at a point near k = (0.11, 0, 0.21) (6 valleys) and at a point near k = (0.06, 0.05, 0) (6 valleys, 0.06 eV lower). Here k is in the reciprocal axes of the conventional cell. Near the conduction band's bottom the fit misses one of HSE06's own levels by 46 meV. Valleys with a barrier of under 15 meV between them count as one.", "If the real crystal has a gap, even HSE06 may leave it too narrow or closed, since the structure was relaxed without one, which can move the bonds that set it.", "The undoped crystal's own electrons and holes change the coefficient by 10 μV/K or more up to 10¹⁹ per cm³ at 300 K, up to 10²⁰ at 600 K and up to 10²⁰ at 900 K, and the second set's often at heavier doping and lower temperature too. Those values, of which some even have their sign reversed, hang on the gap, and on giving electrons and holes the same relaxation time.", "The undoped values hang on the gap, and the coefficient above all on the assumption that electrons and holes have the same relaxation time. At 900 K the two sets disagree even in its sign, so the bands alone don't settle it.", "The highest power factor is sought among the dopings of 10¹⁷ to 10²¹ per cm³ that give the coefficient the carriers' own sign, and leave the Fermi level within 0.5 eV of the gap. At 900 K its coefficient is under 100 μV/K in size, so the carriers' own conduction of heat would leave a poor thermoelectric.", "The remaining notes are on the crystal's structure and ground state.", "Another structure of this formula, one from the Materials Project in space group P-3m1 too but with its atoms arranged differently, lies 5 meV per atom below the crystal.", "The ground state's bands, in r²SCAN+rVV10, touch or overlap only slightly, and that functional can close a real gap.", "Spin–orbit coupling takes the ground state's density of states at the Fermi level from 0.06 to 0.03 per eV per atom."]}, "run_times": {"this_property": ["r²SCAN single point, 2 runs (9 atoms): 2 s (36 k-points) and 12 s (441 k-points) on 4 vCPUs (AMD EPYC).", "r²SCAN single point with band energies, 2 runs (9 atoms, 225 k-points): 24 s (bands at 115 k-points) and 38 s (bands at 308 k-points) on 16 vCPUs.", "r²SCAN single point with band energies, 2 runs (9 atoms, 225 k-points): 27 s (bands at 23 k-points) and 36 s (bands at 52 k-points) on 4 vCPUs (AMD EPYC).", "r²SCAN+SOC single point with band energies, 9 runs (9 atoms, 225 k-points): from 25 s (bands at 4 k-points) to 4.0 min (bands at 91 k-points) on 16 vCPUs, summing to 15 min.", "Gaussian-process model of a hybrid's correction to the bands, 4 runs: 2 to 3 s each on 4 vCPUs (Intel Xeon), summing to 9 s.", "HSE06+SOC single point with band energies, 3 runs (9 atoms, 16 k-points, light settings): from 5.3 min to 14 min (both of those: bands at 12 k-points) on 16 vCPUs, summing to 29 min.", "BoltzTraP2, band interpolation and Boltzmann transport (9 atoms, 9 bands, 433 irreducible k-points): 13 s on 4 vCPUs (Intel Xeon).", "BoltzTraP2, band interpolation and search for valleys (9 atoms, 9 bands, 433 irreducible k-points): 10 s on 4 vCPUs (Intel Xeon).", "Together these used 12 vCPU-hours."]}}